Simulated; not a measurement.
{"formula": "BaGaON", "space_group": "Pca2_1", "property": "spin–orbit splittings at the band edges", "method": {"name": "r²SCAN with spin–orbit coupling", "program": "dft", "known_error": "In our tests on 11 semiconductors with no atom heavier than tellurium, r²SCAN's split-off energies were typically 5% under the measured ones (in Carrier and Wei, arXiv:cond-mat/0403409), while its gaps are usually too narrow, and its spin splittings have had only one test against measurement (Sakano et al., arXiv:1205.3005)."}, "notes": ["The bands, and so the gap, were made self-consistent with spin–orbit coupling, with no atom moved.", "Coordinates of k are in the reciprocal axes of the conventional cell.", "The remaining notes are on the crystal's structure and ground state.", "The gap in r²SCAN is typically 20 to 30% too narrow, by our tests."], "values": {"r²SCAN_gap_without_the_coupling_eV": 2.25, "r²SCAN_gap_with_the_coupling_eV": 2.26, "valence_top_at": "Γ", "conduction_bottom_at": "zone-boundary point k = (0, 0.5, 0)", "valence_spin_splitting_meV": 0, "valence_spin_splitting_coefficient_α_eV_Å": "under 0.05", "conduction_spin_splitting_meV": 0, "conduction_spin_splitting_coefficient_α_eV_Å": 0.05}, "structure": {"cell": {"a": 6.046, "b": 7.736, "c": 5.535}, "sites": [["Ba", "4a", 0.0428, 0.1783, 0], ["Ga", "4a", 0.0909, 0.5874, 0.0031], ["O", "4a", 0.0372, 0.8357, 0.0093], ["N", "4a", 0.1438, 0.5227, 0.6744]], "relaxed_in": "r²SCAN", "starting_structure": "a calculated one from the Open Quantum Materials Database"}, "ground_state": {"method": "r²SCAN", "program": "dft", "energy_above_hull_meV_per_atom": 68, "magnetic_order": "none"}, "notes_on_the_results": {"notes": ["Without the coupling, neither edge is a threefold level that lies clear of the other bands, so no split-off energy is given.", "Spins at the valence edge: the band's two branches lie within 1 meV of each other. Near Γ they have no splitting that is linear in k, or one with a coefficient under 0.05 eV Å. The fit gives about 0.022, which is too small to be resolved here.", "Spins at the conduction edge: the band's two branches lie within 1 meV of each other. Near the zone-boundary point k = (0, 0.5, 0) they part by 2αk, with a linear coefficient α of 0.05 eV Å along [0 1 0], under 0.05 along [1 0 0], and next to nothing at right angles to both. The spins mix Rashba's pattern with Dresselhaus's. Their component along any one axis makes up at most 88% of their squared length, with each direction of k weighted by its splitting squared. Rashba's pattern makes up 17% of the spins' squared length, with the same weights."]}, "run_times": {"this_property": ["r²SCAN+SOC single point with band energies (16 atoms, 36 k-points, with a search for the band edges over many further k-points): 59 s on 16 vCPUs (AMD EPYC)."]}}